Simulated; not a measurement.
{"formula": "Li2PdPtH6", "space_group": "R-3", "property": "Bader charges", "method": {"name": "r²SCAN, with Bader's analysis of the density", "program": "our DFT code", "known_error": "In our tests on over 100 crystals, our DFT code's and VASP's mean charges of an element differed by 0.01 e in the median, and by about 0.3 e at most, in perchlorates, where our DFT code's match a calculation with all the electrons."}, "notes": ["A Bader charge is not an oxidation state: in a salt it's usually smaller, and in an alloy it also counts how the atoms share the space.", "Our own script averages the atoms' charges, and gives any maximum of the density on a bond between two like atoms of a non-metal or metalloid to those atoms.", "Electrons between the atoms, as in an electride, count as an atom's unless the density has a maximum there.", "The values leave out spin–orbit coupling."], "values": {"mean_charges_e": {"Li": 0.91, "Pd": -0.15, "Pt": -0.26, "H": -0.24}, "mean_basin_volumes_Å3": {"Li": 3.9, "Pd": 20.3, "Pt": 22.7, "H": 5.8}}, "structure": {"cell": {"a": 4.949, "c": 12.13}, "sites": [["Li", "6c", 0, 0, 0.25], ["Pd", "3a", 0, 0, 0], ["Pt", "3b", 0, 0, 0.5], ["H", "18f", 0.0089, 0.4829, 0.2479]], "relaxed_in": "r²SCAN", "starting_structure": "a calculated one from the Open Quantum Materials Database"}, "ground_state": {"method": "r²SCAN", "program": "our DFT code", "energy_above_hull_meV_per_atom": 25, "magnetic_order": "none"}, "notes_on_the_results": {"notes": ["The remaining notes are on the crystal's structure and ground state.", "The crystal's relaxation began in space group R3 with 10 atoms in the primitive cell, and ended within 0.03 Å of the higher symmetry of space group R-3."]}, "run_times": {"this_property": ["Our DFT code, r²SCAN single point with Bader charges (10 atoms, 10×10×10 k-mesh): 26 s on 4 vCPUs (Intel Xeon)."]}}